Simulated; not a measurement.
{"formula": "Tl4PbSe3", "space_group": "P4/ncc", "property": "electric field gradients and quadrupole couplings", "method": {"name": "r²SCAN+rVV10", "program": "dft", "known_error": "In our tests on 74 crystals, 83 quadrupole couplings of various elements lay typically 10% from the measured ones, and within 25% four times in five, though small ones can be far off."}, "notes": ["The gradients are for atoms at rest. Vzz is the tensor's principal value of largest size. A site's number counts its element's sites in the structure's order.", "Spin–orbit coupling is left out, which can move the gradients at and beside Tl and Pb. In our tests it moved some heavy elements' by next to nothing, and Bi's in Bi₂Se₃ by over half.", "We haven't compared a gradient at Tl and Pb with measurement, so the known error doesn't cover it.", "The remaining notes are on the crystal's structure and ground state.", "Without spin–orbit coupling, the gap in r²SCAN+rVV10 of a compound of Pb, Bi or Po can be far wider than the real one, as it is in PbTe and Bi₂Te₃.", "With spin–orbit coupling a gap in r²SCAN+rVV10 is usually too narrow, so it needn't be nearer the real one than the gap without."], "values": {"sites": {"Tl": {"Vzz_1e21_V_per_m2": -11.7, "asymmetry": 0.33}, "Pb": {"Vzz_1e21_V_per_m2": -20.3, "asymmetry": 0.0, "Vzz_axis": "along c (towards a neighbouring Se)"}, "Se1": {"Vzz_1e21_V_per_m2": 10.3, "asymmetry": 0.0}, "Se2": {"Vzz_1e21_V_per_m2": 5.81, "asymmetry": 0.41}}}, "structure": {"origin_choice": 2, "cell": {"a": 8.489, "c": 12.782}, "sites": [["Tl", "16g", 0.0802, 0.6292, 0.0943], ["Pb", "4c", 0.25, 0.25, 0.2154], ["Se", "4c", 0.25, 0.25, 0.4933], ["Se", "8f", 0.0814, 0.9186, 0.25]], "relaxed_in": "r²SCAN+rVV10", "starting_structure": "a calculated one from the Materials Project"}, "ground_state": {"method": "r²SCAN+rVV10", "program": "dft", "energy_above_hull_meV_per_atom": 0, "magnetic_order": "none"}, "notes_on_the_results": {"notes": ["By Löwdin's projections, Pb's p orbital along the axis of Vzz holds 0.57 electrons, and the two across it 0.51 each on average. These counts move charge from anions to cations, so they compare only between sites with like neighbours, and to about 0.03 electron. In our tests an imbalance of under 0.2 electron followed the gradient poorly."]}, "run_times": {"this_property": ["r²SCAN+rVV10 single point with electric field gradients (32 atoms, 36 k-points): 22 s on 16 vCPUs (Intel Xeon).", "r²SCAN+rVV10 single point (32 atoms, 36 k-points): 52 s on 16 vCPUs (Intel Xeon).", "Together these used 20 vCPU-minutes."]}}